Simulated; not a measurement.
{"title": "Diffusion of Ir through NbSi₂, by Nb vacancies", "series": ["Guests in NbSi₂, on the Nb site", "Ir in silicides, on a metal's site"], "method": "Plane-wave PAW DFT in our DFT code, in a neutral periodic cell of the ideal crystal, of fixed size, at 0 K, with no zero-point energy or spin–orbit coupling. The learned potential PET-OMat-S 1.0 proposed starting structures, and gives none of the values. r²SCAN relaxed them with quicker settings: a 2×2×2 k-mesh, a smearing of 0.2 eV, coarser grids, larger cores for a host's late metals, and plane waves that fade out around 390 eV. r²SCAN's energies are single points at those structures, on a 5×5×5 mesh (interpolated from a coarser one) with that cutoff at 570 eV and a search for lower electronic and magnetic states, and are extrapolated from a smearing of 0.1 eV to none. PBEsol, RPBE and optB86b-vdW gave single points on the coarse mesh, with spin only where r²SCAN has moments and with those structures stretched to each one's own lattice, and take r²SCAN's correction for the mesh.", "search": "The potential found 13 forms and tried 38 paths between them. r²SCAN then made 25 relaxations, screened the saddles that could matter by single points, and made 15 climbing-image elastic bands, from bent starts. No saddle's vibrations were calculated. The search allows one vacancy, within 5.9 Å of the guest, and at most one host atom on a wrong site, so it leaves out clusters of vacancies. This is diffusion through the perfect lattice, while in a real film grain boundaries are often much faster.", "definitions": "The migration barrier is the highest saddle of the lowest path found on which the guest can travel without end, over the defect's lowest form. The pair has to travel as a whole, so the vacancy must also get round the guest, or leave it and come back. A binding energy is positive where the two attract. The activation energies are the highest saddle over the lone guest on its site, with and without the cost of making the vacancy, and hold at low temperature while few guests are paired. But where a vacancy costs less than the binding energy, most guests on these sites are paired in equilibrium, so the one with equilibrium vacancies counts from the pair, and equals the migration barrier. Clusters aren't allowed for. A guest that prefers another sort of site has to pay that difference too. A removed host atom goes to a reservoir at either of two limits. Each is where the host meets that pure element (body-centred cubic Nb; diamond-cubic Si) or, if that comes first, where the other element's vacancies cost nothing. Each method has its own limits, which are named as in r²SCAN. These are outer bounds, which ignore antisites, the host's other compounds and any that the guest would form. A relaxation volume is by how much the defect would swell the crystal at a fixed shape (which the bulk modulus also assumes), and directions are on the conventional cell's three axes.", "known_errors": "Against measurements, the main method's activation energies with equilibrium vacancies, taken at a pure element's chemical potential or midway between the two and not at these records' narrower limits, were 51% off on average (2.25 eV, and at worst 101% too high, for Mo in MoSi₂) for 10 cases in TiC, ZrC, NbC, NiAl, MoSi₂, TiSi₂, CoSi₂ and TiN, and 9 were too high. That misses our mark for the values. The other functionals erred alike. The cell's size and the search's limits explain a part. The rest, which wasn't tested, is probably that real samples are off stoichiometry, and diffuse by clusters of defects or along boundaries. So diffusion in a real film may be many decades faster. The barrier wasn't checked apart from the other terms. In tests, a final mesh 1.6 times as dense moved 9 barriers by 0.01 eV on average (0.4% of their size, and 0.03 eV at most), and 21 vacancies' formation energies by 0.03 eV on average (1.4% of their size, and 0.13 eV at most). Cells of twice the size moved 14 barriers by 0.09 eV on average (3.0% of their size, and 0.39 eV at most), and 12 vacancies' formation energies by 0.07 eV on average (2.3% of their size, and 0.29 eV at most). VASP in our DFT code's place moved 7 barriers by 0.01 eV on average (0.3% of their size, and 0.02 eV at most), and 4 vacancies' formation energies by 0.01 eV on average (0.3% of their size, and 0.02 eV at most). The search can miss a lower path or form. Of 53 routes that a test searched again, twice as hard and with other potentials, 4 ended with a saddle or a resting form over 0.1 eV lower, and 2 with one that much higher, by up to 23% of the barrier. Binding energies are less sure in proportion. The denser mesh moved 7 of them by 0.03 eV on average (9% of their size, and 0.06 eV at most), and the larger cells moved 10 by 0.04 eV (10%, and 0.14 eV at most).", "doubts": ["Some of these results are doubtful; see the notes after them."], "host": {"name": "NbSi₂", "structure": "CrSi₂ type", "space_group": "P6_222 (180)", "r²SCAN lattice constants, Å": [4.795, 4.795, 6.582], "r²SCAN bulk modulus, GPa": 185, "supercell": "162 sites, at least 13.16 Å from their images", "formation energy, eV per atom": {"r²SCAN": -0.53, "PBEsol": -0.66, "RPBE": -0.53, "optB86b-vdW": -0.53}, "r²SCAN mean Bader charges, e": {"Nb": 0.9, "Si": -0.45}, "r²SCAN chemical potentials, in eV from the pure elements'": {"Nb-rich": {"Nb": 0.0, "Si": -0.8}, "Si-rich": {"Nb": -1.6, "Si": 0.0}}}, "values": {"migration barrier, eV": {"r²SCAN": 5.05, "PBEsol": 5.06, "RPBE": 4.77, "optB86b-vdW": 4.85}, "vacancy's formation energy, eV": {"against pure Nb": {"r²SCAN": 3.97, "PBEsol": 3.84, "RPBE": 3.58, "optB86b-vdW": 3.65}, "Nb-rich": {"r²SCAN": 3.97, "PBEsol": 3.84, "RPBE": 3.58, "optB86b-vdW": 3.65}, "Si-rich": {"r²SCAN": 2.36, "PBEsol": 1.87, "RPBE": 2.0, "optB86b-vdW": 2.05}}, "activation energy with equilibrium vacancies, eV": {"Nb-rich": {"r²SCAN": 8.53, "PBEsol": 8.49, "RPBE": 7.94, "optB86b-vdW": 8.08}, "Si-rich": {"r²SCAN": 6.92, "PBEsol": 6.51, "RPBE": 6.36, "optB86b-vdW": 6.49}}, "binding energy of the lowest pair, eV": {"r²SCAN": 0.49, "PBEsol": 0.41, "RPBE": 0.41, "optB86b-vdW": 0.41}, "activation energy at a fixed concentration of vacancies, eV": {"r²SCAN": 4.56, "PBEsol": 4.65, "RPBE": 4.36, "optB86b-vdW": 4.44}, "r²SCAN binding energy of a pair 4.7 Å apart, partly with the quicker settings, eV": -0.02, "the path's highest hop that moves the guest": {"in which": "the guest moves 2.65 Å", "its top over the lowest pair, eV": {"r²SCAN": 4.27, "PBEsol": 4.54, "RPBE": 4.07, "optB86b-vdW": 4.18}}, "directions": "That barrier is for travel along [0 1 0] or any equivalent. A vacancy that goes further than 5.9 Å from the guest wasn't tried, and might open more directions at that barrier.", "migration barrier in all three dimensions (an upper bound), eV": {"r²SCAN": 5.22, "PBEsol": 5.2, "RPBE": 4.9, "optB86b-vdW": 5.0}, "agreement": "r²SCAN, PBEsol, RPBE and optB86b-vdW put the migration barrier from 4.77 to 5.06 eV, a spread of 6% of r²SCAN's value."}, "rates": {"about": "Each is log₁₀ of a rate in s⁻¹, as ν exp(−E/kT) with that functional's energy. ν is 5 THz, the frequency in a sine-shaped well of the limiting hop's r²SCAN height, length and mass. That leaves out the entropy and the number of equivalent hops, which can add two or more decades, and an error of 0.1 eV is 0.75 decades at 400 °C.", "one pair's passages over the highest saddle": {"100 °C": {"r²SCAN": -55.4, "PBEsol": -55.6, "RPBE": -51.7, "optB86b-vdW": -52.8}, "400 °C": {"r²SCAN": -25.1, "PBEsol": -25.2, "RPBE": -23.0, "optB86b-vdW": -23.6}, "800 °C": {"r²SCAN": -11.0, "PBEsol": -11.1, "RPBE": -9.7, "optB86b-vdW": -10.1}}}, "the lowest form, in r²SCAN": {"form": "The guest is on a site of Nb, 0.12 Å from its centre. Empty site: Nb (3.2 Å from the guest).", "guest's nearest atoms' distances, Å": {"Si": [2.55, 2.56, 2.6, 2.64, 2.66, 2.69, 2.69, 2.8, 2.82, 3.05], "Nb": [3.2, 3.28]}, "guest's Bader charge, e": -1.26, "guest's Bader volume, Å³": 20.6, "guest's moment, μB": 0.0, "relaxation volume, Å³": -10.3, "atoms around the guest (x y z from it, Å)": "Si 1.23 0.53 2.17; Si -1.27 -0.67 2.13; Si -1.27 0.52 -2.21; Si 1.21 -0.75 -2.23; Si -0.09 2.66 0.03; Si 2.38 1.23 -0.05; Si -2.33 1.34 0.07; Si 2.39 -1.45 -0.01; Si -2.41 -1.46 -0.06; Si -0.02 -3.05 -0.03; Nb 1.19 1.97 -2.22; Nb 1.18 -2.17 2.15; Nb -1.21 -2.18 -2.22"}, "the highest saddle, in r²SCAN": {"on a hop in which": "an atom of Nb moves 3.26 Å", "that atom's nearest atoms' distances, Å": {"Si": [2.4, 2.41, 2.55, 2.64, 2.65, 2.84, 3.09]}, "guest's nearest atoms' distances, Å": {"Si": [2.52, 2.53, 2.57, 2.58, 2.58, 2.67, 2.68, 2.77, 2.92, 3.22], "Nb": [3.08, 3.23]}, "guest's Bader charge, e": -1.27, "guest's Bader volume, Å³": 20.2, "guest's moment, μB": 0.0, "relaxation volume, Å³": -1.1, "atoms around the guest (x y z from it, Å)": "Si -2.27 1.08 -0.23; Si 1.12 -0.45 -2.23; Si -1.40 -0.35 2.12; Si 1.12 0.80 2.18; Si 2.30 -1.17 0.01; Si -0.13 -2.66 -0.01; Si 2.20 1.53 -0.01; Si -1.25 0.79 -2.34; Si -2.61 -1.30 -0.06; Nb 1.07 -1.88 2.20; Si -0.28 3.21 0.02; Nb -1.35 -1.90 -2.24; Nb 1.03 2.28 -2.18"}, "path": {"about": "Energies here are r²SCAN's with the quicker settings, over form A, which is the lowest with the final ones. These hops can be repeated without end, and each round advances the guest by 2.4 Å along [0 1 0] on average.", "forms": {"A": {"energy, eV": 0.0, "form": "The guest is on a site of Nb, 0.12 Å from its centre. Empty site: Nb (3.2 Å from the guest)."}, "B": {"energy, eV": 0.37, "form": "The guest is on a site of Nb, 0.1 Å from its centre. Empty site: Nb (4.9 Å from the guest)."}, "C": {"energy, eV": 3.85, "form": "The guest lies off the sites, 1.7 Å from the nearest. Empty or shared sites: Si (1.7 Å from the guest), Si (1.7 Å from the guest), Nb (2.6 Å from the guest), Nb (2.6 Å from the guest). An atom of Si lies off the sites, 2.23 Å from the guest. An atom of Si lies off the sites, 2.23 Å from the guest."}}, "hops": [{"from": "A", "to": "B", "in which": "an atom of Nb moves 3.26 Å", "top, eV": 5.08}, {"from": "B", "to": "C", "in which": "the guest moves 2.65 Å", "top, eV": 4.23}, {"from": "C", "to": "B", "in which": "the guest moves 2.65 Å", "top, eV": 4.23}, {"from": "B", "to": "A", "in which": "an atom of Nb moves 3.26 Å", "top, eV": 5.08}, {"from": "A", "to": "A", "in which": "the guest moves 3.08 Å", "top, eV": 3.61}]}, "notes_on_the_results": {"doubts": ["A host atom's hop limits the path, and atoms can take wrong sites well under its top. Cycles with two host atoms on wrong sites weren't tried, so the barrier is an upper bound."]}, "run_times": ["r²SCAN relaxation of the perfect supercell, in our DFT code (162 atoms): 75 s on 16 vCPUs (AMD EPYC).", "r²SCAN single points at the full cutoff, on the fine mesh with a search for lower electronic states, and on the coarse mesh, in our DFT code, 9 runs (161 to 162 atoms): 30 to 85 s each on one H100.", "single points in PBEsol, RPBE, optB86b-vdW, in our DFT code, 4 runs (161 to 162 atoms): 12 to 74 s each on one H100.", "relaxations of a reference crystal or molecule in each functional, in our DFT code, 8 runs (1 to 9 atoms): 7 to 84 s each on 8 vCPUs (AMD EPYC, AMD EPYC 9755, Intel Xeon Platinum 8375C).", "a search for forms and paths with the learned potential PET-OMat-S 1.0, which only proposes structures (161 atoms): 638 s on 8 vCPUs (AMD EPYC).", "a stretch of the search for the lowest path, which is many r²SCAN relaxations and elastic bands, in our DFT code (161 atoms): 1,556 s on one H100.", "a search for single sites' forms with the learned potential PET-OMat-S 1.0, which only proposes structures, 2 runs (161 to 162 atoms): 78 to 411 s each on 4 vCPUs (AMD EPYC).", "r²SCAN relaxations of one site, in our DFT code, 2 runs (161 to 162 atoms): 345 to 396 s each on 8 vCPUs (AMD EPYC, AMD EPYC 9755)."]}